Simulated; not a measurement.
{"formula": "Zr2ON2", "space_group": "P1", "property": "relaxed structure and formation energy", "method": {"name": "r²SCAN", "program": "dft", "known_error": "On compounds other than oxides and halides in our tests, it missed measured formation enthalpies by 0.06 eV per atom and volumes by 1.6% on average. Its competing phases and elements may have used any of our builds. Put on one zero, their energies agreed within 0.13 meV per atom in nine of ten, but about one magnetic run in fifty ended in another state."}, "notes": ["A learned potential took the relaxation's first steps, and DFT finished it. No distortion of lower symmetry was looked for, except any that an order of spins or orbitals brings, so the crystal may be unstable against one.", "The hull is built from a list of measured and predicted phases of these elements, in the same method. Most of those were relaxed by a learned potential and then loosely by DFT, which in a few left the potential's cell as it was.", "In our tests the cohesive energies of 22 transition metals missed by 0.4 eV per atom on average, and a compound carries its elements' errors in proportion.", "A label such as Zr1 counts that element's sites, in the structure's order.", "The formation energy is relative to ω-Zr (lower in r²SCAN than its usual form), O₂ molecules and N₂ molecules.", "The gap in r²SCAN is typically 20 to 30% too narrow, by our tests."], "values": {"formation_energy_eV_per_atom": -2.344, "energy_above_hull_meV_per_atom": 61, "cohesive_energy_eV_per_atom": 7.1, "band_gap_eV": 1.46, "gap_is_direct": false, "least_direct_gap_eV": 1.67, "density_g_per_cm3": 6.2, "volume_Å3_per_atom": 12.13, "magnetic_order": "none", "dimensions_of_bonding": 3, "is_polar": true, "nearest_neighbours_Å": {"Zr–N": 2.1, "Zr–O": 2.13}, "neighbours": {"Zr1 and Zr2": "4 N at 2.13 to 2.19 Å and 2 O at 2.21 to 2.23 Å [ZrN₄O₂ octahedron, angles 80 to 110°]", "Zr3": "5 N at 2.10 to 2.30 Å and 2 O at 2.30 and 2.48 Å", "Zr4, Zr5, Zr10 and Zr11": "2 O (1 at 2.15 to 2.16 and 1 at 2.45 to 2.53 Å) and 5 N at 2.14 to 2.36 Å", "Zr6": "4 N (2 at 2.13, 1 at 2.17 and 1 at 2.20 Å) and 3 O (1 at 2.27, 1 at 2.28 and 1 at 2.94 Å)", "Zr7 and Zr8": "2 O at 2.13 to 2.18 Å and 4 N at 2.13 to 2.22 Å [ZrO₂N₄ octahedron, angles 80 to 106°]", "Zr9": "6 N (5 at 2.14 to 2.29 and 1 at 2.77 Å) and 1 O at 2.14 Å", "Zr12": "4 N (2 at 2.13, 1 at 2.22 and 1 at 2.62 Å) and 3 O (1 at 2.19, 1 at 2.26 and 1 at 2.30 Å)", "O1, O2, O5 and O6": "4 Zr at 2.13 to 2.48 Å", "O3": "5 Zr (3 at 2.15 to 2.23, 1 at 2.53 and 1 at 2.94 Å)", "O4": "4 Zr at 2.17 to 2.30 Å", "N1, N2 and N8": "4 Zr at 2.13 to 2.22 Å", "N3, N4, N5, N10, N11 and N12": "5 Zr at 2.19 to 2.36 Å", "N6 and N7": "4 Zr at 2.13 to 2.15 Å", "N9": "5 Zr (3 at 2.10 to 2.17 and 2 at 2.62 to 2.77 Å)"}, "shortest_distances_of_other_pairs_Å": {"Zr–Zr": 3.01}, "lowest_mixture_of_other_formulas": [{"formula": "Zr3O3N2", "space_group": "Cm", "share_of_atoms": 0.533, "formation_energy_eV_per_atom": -2.903, "structure_is_from": "the Materials Project"}, {"formula": "Zr3N4", "space_group": "Pnma", "share_of_atoms": 0.467, "formation_energy_eV_per_atom": -1.806, "structure_is_from": "the Materials Project"}], "energy_above_that_mixture_meV_per_atom": 47}, "structure": {"cell": {"a": 5.444, "b": 7.016, "c": 9.796, "alpha": 76.57, "beta": 90, "gamma": 89.81}, "sites": [["Zr", "1a", 0, 0, 0], ["Zr", "1a", 0.0029, 0.9967, 0.6673], ["Zr", "1a", 0.0739, 0.546, 0.2431], ["Zr", "1a", 0.0839, 0.5422, 0.5756], ["Zr", "1a", 0.087, 0.538, 0.9111], ["Zr", "1a", 0.4887, 0.2693, 0.7882], ["Zr", "1a", 0.5202, 0.2826, 0.4538], ["Zr", "1a", 0.5234, 0.2851, 0.1192], ["Zr", "1a", 0.5729, 0.7397, 0.2104], ["Zr", "1a", 0.5809, 0.7353, 0.5442], ["Zr", "1a", 0.5874, 0.7362, 0.8772], ["Zr", "1a", 0.9789, 0.0182, 0.3303], ["O", "1a", 0.2255, 0.8884, 0.1892], ["O", "1a", 0.2291, 0.8823, 0.5165], ["O", "1a", 0.2405, 0.8871, 0.8525], ["O", "1a", 0.2629, 0.2441, 0.2927], ["O", "1a", 0.7319, 0.3968, 0.6002], ["O", "1a", 0.7348, 0.3918, 0.934], ["N", "1a", 0.2436, 0.2503, 0.6225], ["N", "1a", 0.246, 0.25, 0.9613], ["N", "1a", 0.3555, 0.5761, 0.4023], ["N", "1a", 0.3572, 0.5742, 0.7378], ["N", "1a", 0.3579, 0.5784, 0.0722], ["N", "1a", 0.7389, 0.0233, 0.1577], ["N", "1a", 0.7405, 0.0212, 0.5024], ["N", "1a", 0.7478, 0.0265, 0.8284], ["N", "1a", 0.7646, 0.3627, 0.2745], ["N", "1a", 0.8517, 0.7096, 0.3804], ["N", "1a", 0.8582, 0.6995, 0.0503], ["N", "1a", 0.8595, 0.6973, 0.7184]], "relaxed_in": "r²SCAN", "before_relaxation": {"source": "a calculated one from the Materials Project", "space_group": "P1", "cell": {"a": 5.51, "b": 7.079, "c": 9.885, "alpha": 76.62, "beta": 89.97, "gamma": 89.83}, "sites": [["Zr", "1a", 0, 0, 0], ["Zr", "1a", 0.001, 0.9971, 0.667], ["Zr", "1a", 0.0743, 0.5479, 0.2421], ["Zr", "1a", 0.084, 0.5433, 0.5748], ["Zr", "1a", 0.0888, 0.5417, 0.9096], ["Zr", "1a", 0.4889, 0.2728, 0.7864], ["Zr", "1a", 0.5156, 0.2813, 0.4526], ["Zr", "1a", 0.5226, 0.287, 0.1173], ["Zr", "1a", 0.5753, 0.7363, 0.2104], ["Zr", "1a", 0.5812, 0.7346, 0.5433], ["Zr", "1a", 0.5885, 0.7363, 0.8767], ["Zr", "1a", 0.9773, 0.0169, 0.3301], ["O", "1a", 0.2247, 0.8862, 0.1888], ["O", "1a", 0.2306, 0.886, 0.5149], ["O", "1a", 0.237, 0.8833, 0.8527], ["O", "1a", 0.2581, 0.2467, 0.2903], ["O", "1a", 0.7293, 0.3988, 0.5983], ["O", "1a", 0.7335, 0.3961, 0.9322], ["N", "1a", 0.2418, 0.2512, 0.6226], ["N", "1a", 0.2456, 0.2518, 0.9598], ["N", "1a", 0.3571, 0.5778, 0.4022], ["N", "1a", 0.3598, 0.578, 0.7357], ["N", "1a", 0.3609, 0.5814, 0.0707], ["N", "1a", 0.7382, 0.0237, 0.1575], ["N", "1a", 0.7405, 0.0223, 0.5016], ["N", "1a", 0.7464, 0.0273, 0.8283], ["N", "1a", 0.7576, 0.3702, 0.273], ["N", "1a", 0.8554, 0.709, 0.3805], ["N", "1a", 0.8611, 0.6987, 0.0497], ["N", "1a", 0.862, 0.6966, 0.7174]]}}, "notes_on_the_results": {"notes": ["Through its 1 to 3 O and 4 to 6 N, each Zr shares faces with 0 to 2 Zr, edges with 6 to 9 Zr, and corners with 5 to 8 Zr.", "The crystal lies 61 meV per atom above another structure of this formula, one from the Materials Project in space group P1 too but with its atoms arranged differently. That structure has a formation energy of −2.404 eV per atom and 13.1 Å³ per atom, and is listed with 40 atoms in its primitive cell. On its own mesh of k-points, that structure's gap is 2.1 eV in r²SCAN.", "No moments survive from a start with parallel spins.", "The band gap is indirect, from Γ to the zone-boundary point k = (0, 0.5, 0). The least direct gap lies at a point near k = (0, 0.41, −0.04). Here k is in the reciprocal axes of the conventional cell."]}, "run_times": {"relaxation_and_ground_state": ["The learned potential PET-MAD, first guess at the structure, which DFT may not use (30 atoms): 8 s on 4 vCPUs (AMD EPYC).", "r²SCAN single point, 2 runs (30 atoms): 21 s (32 k-points, spin-polarised) and 56 s (120 k-points) on 16 vCPUs (Intel Xeon).", "r²SCAN relaxation (30 atoms, 32 k-points, 7 steps): 43 s on 16 vCPUs (Intel Xeon).", "r²SCAN single point with band energies, 3 runs (30 atoms, 32 k-points): from 14 s (bands at 15 k-points) to 62 s (bands at 124 k-points) on 16 vCPUs (Intel Xeon), summing to 1.7 min.", "Together these used 59 vCPU-minutes."]}}